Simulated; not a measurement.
{"formula": "Ba2ReO5", "space_group": "Pnma", "property": "magnetic ground state among collinear orders", "method": {"name": "r²SCAN", "program": "dft", "known_error": "On insulators without a U in our tests, it told rightly whether a magnet has a net moment or is an antiferromagnet in 124 of 135, missed measured ordered moments by 0.4 μB on average, and gave an order to 9 of 22 that really have none. Its competing phases and elements may have used one too. Put on one zero, their energies agreed within 0.13 meV per atom in nine of ten, but about one magnetic run in fifty ended in another state."}, "notes": ["The moments are spins alone, and a site's is that within a sphere whose radius is about 0.4 of its atom's shortest bond. That holds only a third to three quarters of a 4d or 5d ion's spin.", "A label such as O4 counts that element's sites, in the structure's order.", "The values with spin–orbit coupling rest on a further run, with no atom moved and the spins started along c. All the others leave it out.", "The magnetic orders were compared without spin–orbit coupling, which is strong on Re, and can change which is lowest."], "caution": "Some of these results are doubtful; see the notes after them.", "structure": {"cell": {"a": 7.31, "b": 5.817, "c": 11.452}, "sites": [["Ba", "4c", 0.0315, 0.25, 0.2106], ["Ba", "4c", 0.3313, 0.25, 0.9224], ["Re", "4c", 0.3261, 0.25, 0.5646], ["O", "4a", 0, 0, 0], ["O", "4c", 0.226, 0.25, 0.4123], ["O", "4c", 0.4765, 0.25, 0.69], ["O", "8d", 0.1702, 0.0139, 0.6167]], "relaxed_in": "r²SCAN", "starting_structure": "a measured one from the Crystallography Open Database"}, "values": {"magnetic_order": "antiferromagnetic", "kind_of_order_is_decided_in_this_method": true, "net_moment_μB_per_formula_unit": 0.0, "site_moments_μB": {"Re": [0.32, -0.32], "O4": [0.08, -0.08]}, "with_spin_orbit": {"sizes_of_spin_moments_μB": {"Re": 0.29}}, "without_it_on_the_same_k_points": {"sizes_of_spin_moments_μB": {"Re": 0.32}}, "list_of_orders": [{"order": "spins opposed in half of the Re–Re pairs at 4.05 Å and none at 5.67 Å", "energy_meV_per_magnetic_atom": -2.8}, {"order": "spins opposed in half of the Re–Re pairs at 4.05 Å and half at 5.67 Å", "energy_meV_per_magnetic_atom": -2.1}, {"order": "parallel spins (0.2 μB on Re)", "energy_meV_per_magnetic_atom": 0}, {"order": "spins opposed in half of the Re–Re pairs at 4.05 Å and all at 5.67 Å", "energy_meV_per_magnetic_atom": 2.3}, {"order": "spins opposed in all of the Re–Re pairs at 4.05 Å and half at 5.67 Å", "energy_meV_per_magnetic_atom": 11.9}, {"order": "the ground state's order (spins opposed in all of the Re–Re pairs at 4.05 Å and none at 5.67 Å)", "energy_meV_per_magnetic_atom": 12.8}]}, "ground_state": {"method": "r²SCAN", "program": "dft", "energy_above_hull_meV_per_atom": 0}, "notes_on_the_results": {"notes": ["By their coarse meshes of k-points, the list's energies can be several meV off.", "Spins are opposed in all of the Re–Re pairs at 4.14 Å and in none at 5.60 Å. The spins form alternating (010) layers, 2.9 Å apart. The pairs that O bridges at over 140° are Re–O–Re at 4.14 Å (180°), all opposed.", "This is the lowest state found from 11 collinear starts. The list's distances and energies, per Re, are from rougher runs with fewer k-points, on the structure relaxed from parallel spins. With the two compared states relaxed and with the full k-points, this state lies 34 meV per Re below parallel spins. The order that is lowest in the list has no final run to set against this one, so the pattern of the opposed spins is in doubt. The list leaves out further states, from +4.9 up.", "This order ends lower than in the list, after a relaxation that strains the crystal by up to 2.0% and shifts atoms by up to 0.07 Å.", "Without a U, the gap in r²SCAN of a compound with moments on an open d shell can be several times too narrow."]}}